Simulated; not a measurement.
{"material": "Ti in Ag", "family": "solutes and stacking faults in silver and gold", "design": {"metal": "Ag", "solute": "Ti"}, "subject": "A solute's effect on the intrinsic stacking fault of an fcc metal", "method": "The DFT code: r²SCAN with PAW at 420 eV and Gaussian smearing of 0.2 eV, extrapolated to none. Periodic stacks of six close-packed layers of four atoms, with and without an intrinsic fault, have their atoms relaxed in a fixed cell, on a mesh of 15×15×5 k-points, or 17×17×6 in Cu. A solute's volume comes from the stress in a cube of 108 atoms, which the learned potential PET-OMat relaxes first. It has 6×6×6 k-points, or 3×3×3 where a solute off centre leaves too little symmetry, which moved three solutes' volumes by 0.3 to 0.8 Å³. Solutes from Ti to Co, Nb to Ru and Ta to Os are given a starting spin. If PET-OMat finds that a rattle lowers any stack with the solute, all four start from its rattled minima. Those stacks, and the ones with spin in Ag or Au, have 11×11×4 k-points, or 13×13×5 in Cu.", "check_against_measurements": {"summary": "Six pure metals' faults were compared with the medians of electron microscopy's values (among them Cockayne 1971, Stobbs 1971, Jenkins 1972, Carter 1977, Mills 1989 and Balk 2001), and the ratio between two of them was about 30% off. Five solutes' slopes were 1.6 mJ/m² off for each at.%, against 2.7 for predicting no change: Sn in Ag (Ruff 1967), and in Cu, where ours were all steeper, Al (Carter 1977 and others), Mn (Phil. Mag. A 56, 161, 1987), Zn (Howie 1961) and Ge (J. Phys. Soc. Japan 18 Suppl. II, 118, 1963), the last two being single alloys of 8 to 10 at.% that we set against other studies' pure Cu. A sixth, Mg in Al (Kritzinger 1967), whose measured change is within its own error, was missed by 36. Those slopes took the pure metal as the zero. After tests in thicker stacks the third layer replaced it, and the same five are then 0.95 mJ/m² off, which is no fresh test. Differences between solutes were tested only within Cu, while nothing checks a solute in Au or the added volume.", "properties": {"slope of the stacking-fault energy": {"bar": "missed, with an error of 1.6 mJ/m² on five solutes in Cu and Ag, which is just at the bar and beats the 2.7 of predicting no change, though counting an imprecise measurement in Al would make both about 15, and the slope's zero has since been changed", "least_change_taken_as_resolved": "2.4 mJ/m² per at.%"}}}, "limits": "All is at 0 K. The solute takes the place of a metal atom and lies at random, so it doesn't gather at the fault, and whether it would dissolve or precipitate isn't tested. Each solute has six images of itself two bond lengths away in its layer, with their spins parallel. The third layer is the slope's zero, which leaves out whatever the solute does from afar, as by swelling the lattice. For six solutes in Cu, five of them picked since their third layer lay far from the pure metal's value, stacks of twelve layers gave slopes within 1.0 mJ/m² of these with their own farthest layer as the zero, and within 2.6 with the pure metal as the zero. All four slopes that were checked in Cu were 0.4 to 1.2 mJ/m² too negative, so the sign of a slope smaller than that is unsure. A solute with spin starts from one state in each cell, and no lower one is sought. In the DFT code, another start lowered the unrelaxed stack with the solute beside the fault by 0.04 to 0.06 eV for Ti in Ag, by 0.02 for V in Au, and by under 0.01 for six other pairs. There 0.01 eV is 0.4 mJ/m² in the slope, so the sign of Ti's in Ag is unsure.", "values": [{"property": "volume that one dissolved atom adds", "value": 0.4, "unit": "Å³"}, {"property": "stacking-fault energy of the pure metal", "value": 18.212, "unit": "mJ/m²"}, {"property": "slope of the stacking-fault energy", "value": 2.461, "unit": "mJ/m² per at.%"}], "report": "Ag is fcc here, with a = 4.105 Å and a bulk modulus of 102 GPa.\nIn the grain, Ti (in place of one Ag, 12 neighbours at 2.90 Å and the next at 4.10, +1.3 µB) changes the volume by +0.40 Å³, or +2% of one Ag atom's. The learned potential PET-OMat relaxed that cell, and r²SCAN relaxed it further.\nAt 0 K, the intrinsic stacking fault of pure Ag costs 18.2 mJ/m². With Ti as a quarter of the first, second or third layer from the fault, it costs 54.8, 24.3 or 24.1. In so thin a stack the solute's images can shift all three alike, so the third is taken as the zero. A random solution has the first two's differences from it on both sides of the fault, so each at.% changes the fault's energy by +2.46 mJ/m².\nTi started with a spin, and keeps 1.5 µB with no fault, and 1.5, 1.5 and 1.5 µB with one.\nNo lower state of Ti's d shell was sought here. In the DFT code, other starts lowered such stacks by up to 0.06 eV, where 0.01 eV in one of them is 0.4 mJ/m² or more in the slope.", "cells": [{"cell": "clean grain", "dft_version": "0.2.0", "k_mesh": [6, 6, 6], "energy_eV": -821225.5032094361, "stress_GPa": [[0.0319, -0.0, 0.0], [-0.0, 0.0319, -0.0], [0.0, -0.0, 0.0319]], "total_site_moment_bohr_magnetons": 0.0, "start_made_by": "the ideal lattice", "start_angstrom": {"symbols": ["Ag", "Ag", "Ag", "Ag", "Ag", "Ag", "Ag", "Ag", "Ag", "Ag", "Ag", "Ag", "Ag", "Ag", "Ag", "Ag", "Ag", "Ag", "Ag", "Ag", "Ag", "Ag", "Ag", "Ag", "Ag", "Ag", "Ag", "Ag", "Ag", "Ag", "Ag", "Ag", "Ag", "Ag", "Ag", "Ag", "Ag", "Ag", "Ag", "Ag", "Ag", "Ag", "Ag", "Ag", "Ag", "Ag", "Ag", "Ag", "Ag", "Ag", "Ag", "Ag", "Ag", "Ag", "Ag", "Ag", "Ag", "Ag", "Ag", "Ag", "Ag", "Ag", "Ag", "Ag", "Ag", "Ag", "Ag", "Ag", "Ag", "Ag", "Ag", "Ag", "Ag", "Ag", "Ag", "Ag", "Ag", "Ag", "Ag", "Ag", "Ag", "Ag", "Ag", "Ag", "Ag", "Ag", "Ag", "Ag", "Ag", "Ag", "Ag", "Ag", "Ag", "Ag", "Ag", "Ag", "Ag", "Ag", "Ag", "Ag", "Ag", "Ag", "Ag", "Ag", "Ag", "Ag", "Ag", "Ag"], "cell": [[12.3144, 0.0, 0.0], [0.0, 12.3144, 0.0], [0.0, 0.0, 12.3144]], "positions": [[0.0, 0.0, 0.0], [0.0, 2.0524, 2.0524], [2.0524, 0.0, 2.0524], [2.0524, 2.0524, 0.0], [0.0, 0.0, 4.1048], [0.0, 2.0524, 6.1572], [2.0524, 0.0, 6.1572], [2.0524, 2.0524, 4.1048], [0.0, 0.0, 8.2096], [0.0, 2.0524, 10.262], [2.0524, 0.0, 10.262], [2.0524, 2.0524, 8.2096], [0.0, 4.1048, 0.0], [0.0, 6.1572, 2.0524], [2.0524, 4.1048, 2.0524], [2.0524, 6.1572, 0.0], [0.0, 4.1048, 4.1048], [0.0, 6.1572, 6.1572], [2.0524, 4.1048, 6.1572], [2.0524, 6.1572, 4.1048], [0.0, 4.1048, 8.2096], [0.0, 6.1572, 10.262], [2.0524, 4.1048, 10.262], [2.0524, 6.1572, 8.2096], [0.0, 8.2096, 0.0], [0.0, 10.262, 2.0524], [2.0524, 8.2096, 2.0524], [2.0524, 10.262, 0.0], [0.0, 8.2096, 4.1048], [0.0, 10.262, 6.1572], [2.0524, 8.2096, 6.1572], [2.0524, 10.262, 4.1048], [0.0, 8.2096, 8.2096], [0.0, 10.262, 10.262], [2.0524, 8.2096, 10.262], [2.0524, 10.262, 8.2096], [4.1048, 0.0, 0.0], [4.1048, 2.0524, 2.0524], [6.1572, 0.0, 2.0524], [6.1572, 2.0524, 0.0], [4.1048, 0.0, 4.1048], [4.1048, 2.0524, 6.1572], [6.1572, 0.0, 6.1572], [6.1572, 2.0524, 4.1048], [4.1048, 0.0, 8.2096], [4.1048, 2.0524, 10.262], [6.1572, 0.0, 10.262], [6.1572, 2.0524, 8.2096], [4.1048, 4.1048, 0.0], [4.1048, 6.1572, 2.0524], [6.1572, 4.1048, 2.0524], [6.1572, 6.1572, 0.0], [4.1048, 4.1048, 4.1048], [4.1048, 6.1572, 6.1572], [6.1572, 4.1048, 6.1572], [6.1572, 6.1572, 4.1048], [4.1048, 4.1048, 8.2096], [4.1048, 6.1572, 10.262], [6.1572, 4.1048, 10.262], [6.1572, 6.1572, 8.2096], [4.1048, 8.2096, 0.0], [4.1048, 10.262, 2.0524], [6.1572, 8.2096, 2.0524], [6.1572, 10.262, 0.0], [4.1048, 8.2096, 4.1048], [4.1048, 10.262, 6.1572], [6.1572, 8.2096, 6.1572], [6.1572, 10.262, 4.1048], [4.1048, 8.2096, 8.2096], [4.1048, 10.262, 10.262], [6.1572, 8.2096, 10.262], [6.1572, 10.262, 8.2096], [8.2096, 0.0, 0.0], [8.2096, 2.0524, 2.0524], [10.262, 0.0, 2.0524], [10.262, 2.0524, 0.0], [8.2096, 0.0, 4.1048], [8.2096, 2.0524, 6.1572], [10.262, 0.0, 6.1572], [10.262, 2.0524, 4.1048], [8.2096, 0.0, 8.2096], [8.2096, 2.0524, 10.262], [10.262, 0.0, 10.262], [10.262, 2.0524, 8.2096], [8.2096, 4.1048, 0.0], [8.2096, 6.1572, 2.0524], [10.262, 4.1048, 2.0524], [10.262, 6.1572, 0.0], [8.2096, 4.1048, 4.1048], [8.2096, 6.1572, 6.1572], [10.262, 4.1048, 6.1572], [10.262, 6.1572, 4.1048], [8.2096, 4.1048, 8.2096], [8.2096, 6.1572, 10.262], [10.262, 4.1048, 10.262], [10.262, 6.1572, 8.2096], [8.2096, 8.2096, 0.0], [8.2096, 10.262, 2.0524], [10.262, 8.2096, 2.0524], [10.262, 10.262, 0.0], [8.2096, 8.2096, 4.1048], [8.2096, 10.262, 6.1572], [10.262, 8.2096, 6.1572], [10.262, 10.262, 4.1048], [8.2096, 8.2096, 8.2096], [8.2096, 10.262, 10.262], [10.262, 8.2096, 10.262], [10.262, 10.262, 8.2096]]}, "relaxed_by_dft_angstrom": {"symbols": ["Ag", "Ag", "Ag", "Ag", "Ag", "Ag", "Ag", "Ag", "Ag", "Ag", "Ag", "Ag", "Ag", "Ag", "Ag", "Ag", "Ag", "Ag", "Ag", "Ag", "Ag", "Ag", "Ag", "Ag", "Ag", "Ag", "Ag", "Ag", "Ag", "Ag", "Ag", "Ag", "Ag", "Ag", "Ag", "Ag", "Ag", "Ag", "Ag", "Ag", "Ag", "Ag", "Ag", "Ag", "Ag", "Ag", "Ag", "Ag", "Ag", "Ag", "Ag", "Ag", "Ag", "Ag", "Ag", "Ag", "Ag", "Ag", "Ag", "Ag", "Ag", "Ag", "Ag", "Ag", "Ag", "Ag", "Ag", "Ag", "Ag", "Ag", "Ag", "Ag", "Ag", "Ag", "Ag", "Ag", "Ag", "Ag", "Ag", "Ag", "Ag", "Ag", "Ag", "Ag", "Ag", "Ag", "Ag", "Ag", "Ag", "Ag", "Ag", "Ag", "Ag", "Ag", "Ag", "Ag", "Ag", "Ag", "Ag", "Ag", "Ag", "Ag", "Ag", "Ag", "Ag", "Ag", "Ag", "Ag"], "cell": [[12.3144, 0.0, 0.0], [0.0, 12.3144, 0.0], [0.0, 0.0, 12.3144]], "positions": [[0.0, 0.0, 0.0], [0.0, 2.0524, 2.0524], [2.0524, 0.0, 2.0524], [2.0524, 2.0524, 0.0], [0.0, 0.0, 4.1048], [0.0, 2.0524, 6.1572], [2.0524, 0.0, 6.1572], [2.0524, 2.0524, 4.1048], [0.0, 0.0, 8.2096], [0.0, 2.0524, 10.262], [2.0524, 0.0, 10.262], [2.0524, 2.0524, 8.2096], [0.0, 4.1048, 0.0], [0.0, 6.1572, 2.0524], [2.0524, 4.1048, 2.0524], [2.0524, 6.1572, 0.0], [0.0, 4.1048, 4.1048], [0.0, 6.1572, 6.1572], [2.0524, 4.1048, 6.1572], [2.0524, 6.1572, 4.1048], [0.0, 4.1048, 8.2096], [0.0, 6.1572, 10.262], [2.0524, 4.1048, 10.262], [2.0524, 6.1572, 8.2096], [0.0, 8.2096, 0.0], [0.0, 10.262, 2.0524], [2.0524, 8.2096, 2.0524], [2.0524, 10.262, 0.0], [0.0, 8.2096, 4.1048], [0.0, 10.262, 6.1572], [2.0524, 8.2096, 6.1572], [2.0524, 10.262, 4.1048], [0.0, 8.2096, 8.2096], [0.0, 10.262, 10.262], [2.0524, 8.2096, 10.262], [2.0524, 10.262, 8.2096], [4.1048, 0.0, 0.0], [4.1048, 2.0524, 2.0524], [6.1572, 0.0, 2.0524], [6.1572, 2.0524, 0.0], [4.1048, 0.0, 4.1048], [4.1048, 2.0524, 6.1572], [6.1572, 0.0, 6.1572], [6.1572, 2.0524, 4.1048], [4.1048, 0.0, 8.2096], [4.1048, 2.0524, 10.262], [6.1572, 0.0, 10.262], [6.1572, 2.0524, 8.2096], [4.1048, 4.1048, 0.0], [4.1048, 6.1572, 2.0524], [6.1572, 4.1048, 2.0524], [6.1572, 6.1572, 0.0], [4.1048, 4.1048, 4.1048], [4.1048, 6.1572, 6.1572], [6.1572, 4.1048, 6.1572], [6.1572, 6.1572, 4.1048], [4.1048, 4.1048, 8.2096], [4.1048, 6.1572, 10.262], [6.1572, 4.1048, 10.262], [6.1572, 6.1572, 8.2096], [4.1048, 8.2096, 0.0], [4.1048, 10.262, 2.0524], [6.1572, 8.2096, 2.0524], [6.1572, 10.262, 0.0], [4.1048, 8.2096, 4.1048], [4.1048, 10.262, 6.1572], [6.1572, 8.2096, 6.1572], [6.1572, 10.262, 4.1048], [4.1048, 8.2096, 8.2096], [4.1048, 10.262, 10.262], [6.1572, 8.2096, 10.262], [6.1572, 10.262, 8.2096], [8.2096, 0.0, 0.0], [8.2096, 2.0524, 2.0524], [10.262, 0.0, 2.0524], [10.262, 2.0524, 0.0], [8.2096, 0.0, 4.1048], [8.2096, 2.0524, 6.1572], [10.262, 0.0, 6.1572], [10.262, 2.0524, 4.1048], [8.2096, 0.0, 8.2096], [8.2096, 2.0524, 10.262], [10.262, 0.0, 10.262], [10.262, 2.0524, 8.2096], [8.2096, 4.1048, 0.0], [8.2096, 6.1572, 2.0524], [10.262, 4.1048, 2.0524], [10.262, 6.1572, 0.0], [8.2096, 4.1048, 4.1048], [8.2096, 6.1572, 6.1572], [10.262, 4.1048, 6.1572], [10.262, 6.1572, 4.1048], [8.2096, 4.1048, 8.2096], [8.2096, 6.1572, 10.262], [10.262, 4.1048, 10.262], [10.262, 6.1572, 8.2096], [8.2096, 8.2096, 0.0], [8.2096, 10.262, 2.0524], [10.262, 8.2096, 2.0524], [10.262, 10.262, 0.0], [8.2096, 8.2096, 4.1048], [8.2096, 10.262, 6.1572], [10.262, 8.2096, 6.1572], [10.262, 10.262, 4.1048], [8.2096, 8.2096, 8.2096], [8.2096, 10.262, 10.262], [10.262, 8.2096, 10.262], [10.262, 10.262, 8.2096]]}}, {"cell": "grain with one Ti", "site": "in place of one Ag, 12 neighbours at 2.90 Å and the next at 4.10, +1.3 µB", "energy_from_the_grain_eV": 0.0, "dft_version": "0.2.0", "k_mesh": [6, 6, 6], "energy_eV": -816125.2811098367, "stress_GPa": [[0.01, 0.0, -0.0], [0.0, 0.01, -0.0], [-0.0, -0.0, 0.01]], "total_site_moment_bohr_magnetons": 1.54, "start_made_by": "relaxation in the learned potential PET-OMat", "start_angstrom": {"symbols": ["Ti", "Ag", "Ag", "Ag", "Ag", "Ag", "Ag", "Ag", "Ag", "Ag", "Ag", "Ag", "Ag", "Ag", "Ag", "Ag", "Ag", "Ag", "Ag", "Ag", "Ag", "Ag", "Ag", "Ag", "Ag", "Ag", "Ag", "Ag", "Ag", "Ag", "Ag", "Ag", "Ag", "Ag", "Ag", "Ag", "Ag", "Ag", "Ag", "Ag", "Ag", "Ag", "Ag", "Ag", "Ag", "Ag", "Ag", "Ag", "Ag", "Ag", "Ag", "Ag", "Ag", "Ag", "Ag", "Ag", "Ag", "Ag", "Ag", "Ag", "Ag", "Ag", "Ag", "Ag", "Ag", "Ag", "Ag", "Ag", "Ag", "Ag", "Ag", "Ag", "Ag", "Ag", "Ag", "Ag", "Ag", "Ag", "Ag", "Ag", "Ag", "Ag", "Ag", "Ag", "Ag", "Ag", "Ag", "Ag", "Ag", "Ag", "Ag", "Ag", "Ag", "Ag", "Ag", "Ag", "Ag", "Ag", "Ag", "Ag", "Ag", "Ag", "Ag", "Ag", "Ag", "Ag", "Ag", "Ag"], "cell": [[12.3144, 0.0, 0.0], [0.0, 12.3144, 0.0], [0.0, 0.0, 12.3144]], "positions": [[0.001141, 0.002503, 0.005775], [0.001141, 2.042881, 2.046153], [2.041519, 0.002503, 2.046153], [2.041519, 2.042881, 0.005775], [0.001141, 0.002503, 4.106664], [0.001141, 2.052053, 6.162975], [2.050692, 0.002503, 6.162975], [2.052533, 2.053895, 4.109544], [0.001141, 0.002503, 8.219287], [0.001141, 2.042881, 10.279797], [2.041519, 0.002503, 10.279797], [2.052533, 2.053895, 8.216406], [0.001141, 4.103392, 0.005775], [0.001141, 6.159703, 2.055325], [2.052533, 4.106272, 2.057166], [2.050692, 6.159703, 0.005775], [0.001141, 4.108811, 4.112083], [0.001141, 6.159703, 6.162975], [2.052853, 4.105987, 6.162975], [2.052853, 6.159703, 4.109259], [0.001141, 4.108811, 8.213867], [0.001141, 6.159703, 10.270625], [2.052533, 4.106272, 10.268784], [2.052853, 6.159703, 8.216691], [0.001141, 8.216015, 0.005775], [0.001141, 10.276525, 2.046153], [2.052533, 8.213134, 2.057166], [2.041519, 10.276525, 0.005775], [0.001141, 8.210595, 4.112083], [0.001141, 10.267353, 6.162975], [2.052853, 8.213419, 6.162975], [2.052533, 10.265512, 4.109544], [0.001141, 8.210595, 8.213867], [0.001141, 10.276525, 10.279797], [2.052533, 8.213134, 10.268784], [2.052533, 10.265512, 8.216406], [4.10203, 0.002503, 0.005775], [4.10491, 2.053895, 2.057166], [6.158341, 0.002503, 2.055325], [6.158341, 2.052053, 0.005775], [4.10745, 0.002503, 4.112083], [4.104626, 2.054215, 6.162975], [6.158341, 0.002503, 6.162975], [6.158341, 2.054215, 4.109259], [4.10745, 0.002503, 8.213867], [4.10491, 2.053895, 10.268784], [6.158341, 0.002503, 10.270625], [6.158341, 2.054215, 8.216691], [4.10745, 4.108811, 0.005775], [4.104626, 6.159703, 2.057487], [6.158341, 4.105987, 2.057487], [6.158341, 6.159703, 0.005775], [4.104753, 4.106115, 4.109387], [4.104858, 6.159703, 6.162975], [6.158341, 4.10622, 6.162975], [6.158341, 6.159703, 4.109492], [4.104753, 4.106115, 8.216563], [4.104626, 6.159703, 10.268463], [6.158341, 4.105987, 10.268463], [6.158341, 6.159703, 8.216459], [4.10745, 8.210595, 0.005775], [4.10491, 10.265512, 2.057166], [6.158341, 8.213419, 2.057487], [6.158341, 10.267353, 0.005775], [4.104753, 8.213292, 4.109387], [4.104626, 10.265191, 6.162975], [6.158341, 8.213187, 6.162975], [6.158341, 10.265191, 4.109259], [4.104753, 8.213292, 8.216563], [4.10491, 10.265512, 10.268784], [6.158341, 8.213419, 10.268463], [6.158341, 10.265191, 8.216691], [8.214653, 0.002503, 0.005775], [8.211773, 2.053895, 2.057166], [10.275164, 0.002503, 2.046153], [10.275164, 2.042881, 0.005775], [8.209233, 0.002503, 4.112083], [8.212057, 2.054215, 6.162975], [10.265991, 0.002503, 6.162975], [10.26415, 2.053895, 4.109544], [8.209233, 0.002503, 8.213867], [8.211773, 2.053895, 10.268784], [10.275164, 0.002503, 10.279797], [10.26415, 2.053895, 8.216406], [8.209233, 4.108811, 0.005775], [8.212057, 6.159703, 2.057487], [10.26415, 4.106272, 2.057166], [10.265991, 6.159703, 0.005775], [8.21193, 4.106115, 4.109387], [8.211825, 6.159703, 6.162975], [10.26383, 4.105987, 6.162975], [10.26383, 6.159703, 4.109259], [8.21193, 4.106115, 8.216563], [8.212057, 6.159703, 10.268463], [10.26415, 4.106272, 10.268784], [10.26383, 6.159703, 8.216691], [8.209233, 8.210595, 0.005775], [8.211773, 10.265512, 2.057166], [10.26415, 8.213134, 2.057166], [10.275164, 10.276525, 0.005775], [8.21193, 8.213292, 4.109387], [8.212057, 10.265191, 6.162975], [10.26383, 8.213419, 6.162975], [10.26415, 10.265512, 4.109544], [8.21193, 8.213292, 8.216563], [8.211773, 10.265512, 10.268784], [10.26415, 8.213134, 10.268784], [10.26415, 10.265512, 8.216406]]}, "relaxed_by_dft_angstrom": {"symbols": ["Ti", "Ag", "Ag", "Ag", "Ag", "Ag", "Ag", "Ag", "Ag", "Ag", "Ag", "Ag", "Ag", "Ag", "Ag", "Ag", "Ag", "Ag", "Ag", "Ag", "Ag", "Ag", "Ag", "Ag", "Ag", "Ag", "Ag", "Ag", "Ag", "Ag", "Ag", "Ag", "Ag", "Ag", "Ag", "Ag", "Ag", "Ag", "Ag", "Ag", "Ag", "Ag", "Ag", "Ag", "Ag", "Ag", "Ag", "Ag", "Ag", "Ag", "Ag", "Ag", "Ag", "Ag", "Ag", "Ag", "Ag", "Ag", "Ag", "Ag", "Ag", "Ag", "Ag", "Ag", "Ag", "Ag", "Ag", "Ag", "Ag", "Ag", "Ag", "Ag", "Ag", "Ag", "Ag", "Ag", "Ag", "Ag", "Ag", "Ag", "Ag", "Ag", "Ag", "Ag", "Ag", "Ag", "Ag", "Ag", "Ag", "Ag", "Ag", "Ag", "Ag", "Ag", "Ag", "Ag", "Ag", "Ag", "Ag", "Ag", "Ag", "Ag", "Ag", "Ag", "Ag", "Ag", "Ag", "Ag"], "cell": [[12.3144, 0.0, 0.0], [0.0, 12.3144, 0.0], [0.0, 0.0, 12.3144]], "positions": [[0.001141, 0.002503, 0.005775], [0.001141, 2.051655, 2.054927], [2.050293, 0.002503, 2.054927], [2.050293, 2.051655, 0.005775], [0.001141, 0.002503, 4.108187], [0.001141, 2.05359, 6.162975], [2.052228, 0.002503, 6.162975], [2.054026, 2.055388, 4.111577], [0.001141, 0.002503, 8.217763], [0.001141, 2.051655, 10.271023], [2.050293, 0.002503, 10.271023], [2.054026, 2.055388, 8.214373], [0.001141, 4.104915, 0.005775], [0.001141, 6.159703, 2.056862], [2.054026, 4.108305, 2.05866], [2.052228, 6.159703, 0.005775], [0.001141, 4.109597, 4.112869], [0.001141, 6.159703, 6.162975], [2.053706, 4.107517, 6.162975], [2.053706, 6.159703, 4.110789], [0.001141, 4.109597, 8.213081], [0.001141, 6.159703, 10.269088], [2.054026, 4.108305, 10.267291], [2.053706, 6.159703, 8.215161], [0.001141, 8.214491, 0.005775], [0.001141, 10.267751, 2.054927], [2.054026, 8.211101, 2.05866], [2.050293, 10.267751, 0.005775], [0.001141, 8.209809, 4.112869], [0.001141, 10.265816, 6.162975], [2.053706, 8.211889, 6.162975], [2.054026, 10.264019, 4.111577], [0.001141, 8.209809, 8.213081], [0.001141, 10.267751, 10.271023], [2.054026, 8.211101, 10.267291], [2.054026, 10.264019, 8.214373], [4.103553, 0.002503, 0.005775], [4.106943, 2.055388, 2.05866], [6.158341, 0.002503, 2.056862], [6.158341, 2.05359, 0.005775], [4.108236, 0.002503, 4.112869], [4.106156, 2.055068, 6.162975], [6.158341, 0.002503, 6.162975], [6.158341, 2.055068, 4.110789], [4.108236, 0.002503, 8.213081], [4.106943, 2.055388, 10.267291], [6.158341, 0.002503, 10.269088], [6.158341, 2.055068, 8.215161], [4.108236, 4.109597, 0.005775], [4.106156, 6.159703, 2.05834], [6.158341, 4.107517, 2.05834], [6.158341, 6.159703, 0.005775], [4.10617, 4.107532, 4.110804], [4.105682, 6.159703, 6.162975], [6.158341, 4.107044, 6.162975], [6.158341, 6.159703, 4.110316], [4.10617, 4.107532, 8.215146], [4.106156, 6.159703, 10.26761], [6.158341, 4.107517, 10.26761], [6.158341, 6.159703, 8.215634], [4.108236, 8.209809, 0.005775], [4.106943, 10.264019, 2.05866], [6.158341, 8.211889, 2.05834], [6.158341, 10.265816, 0.005775], [4.10617, 8.211874, 4.110804], [4.106156, 10.264338, 6.162975], [6.158341, 8.212362, 6.162975], [6.158341, 10.264338, 4.110789], [4.10617, 8.211874, 8.215146], [4.106943, 10.264019, 10.267291], [6.158341, 8.211889, 10.26761], [6.158341, 10.264338, 8.215161], [8.213129, 0.002503, 0.005775], [8.209739, 2.055388, 2.05866], [10.26639, 0.002503, 2.054927], [10.26639, 2.051655, 0.005775], [8.208447, 0.002503, 4.112869], [8.210527, 2.055068, 6.162975], [10.264455, 0.002503, 6.162975], [10.262657, 2.055388, 4.111577], [8.208447, 0.002503, 8.213081], [8.209739, 2.055388, 10.267291], [10.26639, 0.002503, 10.271023], [10.262657, 2.055388, 8.214373], [8.208447, 4.109597, 0.005775], [8.210527, 6.159703, 2.05834], [10.262657, 4.108305, 2.05866], [10.264455, 6.159703, 0.005775], [8.210513, 4.107532, 4.110804], [8.211001, 6.159703, 6.162975], [10.262977, 4.107517, 6.162975], [10.262977, 6.159703, 4.110789], [8.210513, 4.107532, 8.215146], [8.210527, 6.159703, 10.26761], [10.262657, 4.108305, 10.267291], [10.262977, 6.159703, 8.215161], [8.208447, 8.209809, 0.005775], [8.209739, 10.264019, 2.05866], [10.262657, 8.211101, 2.05866], [10.26639, 10.267751, 0.005775], [8.210513, 8.211874, 4.110804], [8.210527, 10.264338, 6.162975], [10.262977, 8.211889, 6.162975], [10.262657, 10.264019, 4.111577], [8.210513, 8.211874, 8.215146], [8.209739, 10.264019, 10.267291], [10.262657, 8.211101, 10.267291], [10.262657, 10.264019, 8.214373]]}}, {"cell": "close-packed stack, pure, with no fault", "dft_version": "0.2.0", "k_mesh": [15, 15, 5], "energy_eV": -182494.56517566176, "stress_GPa": [[0.1023, 0.0, 0.0], [0.0, 0.1023, 0.0], [0.0, 0.0, -0.0302]], "total_site_moment_bohr_magnetons": 0.0, "start_made_by": "the ideal lattice", "start_angstrom": {"symbols": ["Ag", "Ag", "Ag", "Ag", "Ag", "Ag", "Ag", "Ag", "Ag", "Ag", "Ag", "Ag", "Ag", "Ag", "Ag", "Ag", "Ag", "Ag", "Ag", "Ag", "Ag", "Ag", "Ag", "Ag"], "cell": [[5.805347, -0.0, 0.0], [2.902673, 5.027578, 0.0], [0.0, 0.0, 14.220137]], "positions": [[0.0, 0.0, 0.0], [1.451337, 2.513789, 0.0], [2.902673, -0.0, 0.0], [4.35401, 2.513789, 0.0], [1.451337, 0.83793, 2.370023], [2.902673, 3.351718, 2.370023], [4.35401, 0.83793, 2.370023], [5.805347, 3.351718, 2.370023], [2.902673, 1.675859, 4.740046], [4.35401, 4.189648, 4.740046], [5.805347, 1.675859, 4.740046], [7.256683, 4.189648, 4.740046], [4.35401, 2.513789, 7.110069], [2.902673, 0.0, 7.110069], [1.451337, 2.513789, 7.110069], [-0.0, 0.0, 7.110069], [5.805347, 3.351718, 9.480091], [4.35401, 0.83793, 9.480091], [2.902673, 3.351718, 9.480091], [1.451337, 0.83793, 9.480091], [7.256683, 4.189648, 11.850114], [5.805347, 1.675859, 11.850114], [4.35401, 4.189648, 11.850114], [2.902673, 1.675859, 11.850114]]}, "relaxed_by_dft_angstrom": {"symbols": ["Ag", "Ag", "Ag", "Ag", "Ag", "Ag", "Ag", "Ag", "Ag", "Ag", "Ag", "Ag", "Ag", "Ag", "Ag", "Ag", "Ag", "Ag", "Ag", "Ag", "Ag", "Ag", "Ag", "Ag"], "cell": [[5.805347, 0.0, 0.0], [2.902673, 5.027578, 0.0], [0.0, 0.0, 14.220137]], "positions": [[-0.0, -0.0, 0.0], [1.451336, 2.513789, 0.0], [2.902674, -0.0, 0.0], [4.35401, 2.513789, 0.0], [1.451337, 0.837929, 2.370023], [2.902673, 3.351718, 2.370023], [4.35401, 0.837929, 2.370023], [5.805347, 3.351718, 2.370023], [2.902673, 1.675859, 4.740046], [4.35401, 4.189648, 4.740046], [5.805347, 1.675859, 4.740046], [7.256683, 4.189648, 4.740046], [4.35401, 2.513789, 7.110069], [2.902674, -0.0, 7.110069], [1.451336, 2.513789, 7.110069], [-0.0, -0.0, 7.110069], [5.805347, 3.351718, 9.480091], [4.35401, 0.837929, 9.480091], [2.902673, 3.351718, 9.480091], [1.451337, 0.837929, 9.480091], [7.256683, 4.189648, 11.850114], [5.805347, 1.675859, 11.850114], [4.35401, 4.189648, 11.850114], [2.902673, 1.675859, 11.850114]]}}, {"cell": "close-packed stack, pure, with a fault", "dft_version": "0.2.0", "k_mesh": [15, 15, 5], "energy_eV": -182494.53199913597, "stress_GPa": [[0.1084, -0.0008, 0.0215], [-0.0008, 0.1075, -0.0124], [0.0215, -0.0124, -0.2204]], "total_site_moment_bohr_magnetons": 0.0, "start_made_by": "the ideal lattice", "start_angstrom": {"symbols": ["Ag", "Ag", "Ag", "Ag", "Ag", "Ag", "Ag", "Ag", "Ag", "Ag", "Ag", "Ag", "Ag", "Ag", "Ag", "Ag", "Ag", "Ag", "Ag", "Ag", "Ag", "Ag", "Ag", "Ag"], "cell": [[5.805347, -0.0, 0.0], [2.902673, 5.027578, 0.0], [-1.451337, 0.83793, 14.220137]], "positions": [[0.0, 0.0, 0.0], [1.451337, 2.513789, 0.0], [2.902673, -0.0, 0.0], [4.35401, 2.513789, 0.0], [1.451337, 0.83793, 2.370023], [2.902673, 3.351718, 2.370023], [4.35401, 0.83793, 2.370023], [5.805347, 3.351718, 2.370023], [2.902673, 1.675859, 4.740046], [4.35401, 4.189648, 4.740046], [5.805347, 1.675859, 4.740046], [7.256683, 4.189648, 4.740046], [4.35401, 2.513789, 7.110069], [5.805347, 5.027578, 7.110069], [1.451337, 2.513789, 7.110069], [2.902673, 5.027578, 7.110069], [5.805347, 3.351718, 9.480091], [4.35401, 0.83793, 9.480091], [2.902673, 3.351718, 9.480091], [1.451337, 0.83793, 9.480091], [1.451337, 4.189648, 11.850114], [0.0, 1.675859, 11.850114], [4.35401, 4.189648, 11.850114], [2.902673, 1.675859, 11.850114]]}, "relaxed_by_dft_angstrom": {"symbols": ["Ag", "Ag", "Ag", "Ag", "Ag", "Ag", "Ag", "Ag", "Ag", "Ag", "Ag", "Ag", "Ag", "Ag", "Ag", "Ag", "Ag", "Ag", "Ag", "Ag", "Ag", "Ag", "Ag", "Ag"], "cell": [[5.805347, 0.0, 0.0], [2.902673, 5.027578, 0.0], [-1.451337, 0.83793, 14.220137]], "positions": [[-0.00011, 6.3e-05, 0.003446], [1.451227, 2.513852, 0.003446], [2.902564, 6.3e-05, 0.003446], [4.3539, 2.513852, 0.003446], [1.451288, 0.837958, 2.375123], [2.902624, 3.351747, 2.375123], [4.353961, 0.837958, 2.375123], [5.805298, 3.351747, 2.375123], [2.902654, 1.67587, 4.741737], [4.353991, 4.189659, 4.741737], [5.805328, 1.67587, 4.741737], [7.256664, 4.189659, 4.741737], [4.354029, 2.513778, 7.108378], [5.805366, 5.027567, 7.108378], [1.451356, 2.513778, 7.108378], [2.902692, 5.027567, 7.108378], [5.805396, 3.35169, 9.474992], [4.354059, 0.837901, 9.474992], [2.902722, 3.35169, 9.474992], [1.451386, 0.837901, 9.474992], [1.451446, 4.189585, 11.846668], [0.00011, 1.675796, 11.846668], [4.35412, 4.189585, 11.846668], [2.902783, 1.675796, 11.846668]]}}, {"cell": "close-packed stack, one Ti, with no fault", "dft_version": "0.2.0", "k_mesh": [11, 11, 4], "energy_eV": -177394.1921465323, "stress_GPa": [[-0.2354, 0.0, -0.0], [0.0, -0.2354, 0.0], [-0.0, 0.0, -0.1233]], "total_site_moment_bohr_magnetons": 1.85, "start_made_by": "the ideal lattice", "start_angstrom": {"symbols": ["Ti", "Ag", "Ag", "Ag", "Ag", "Ag", "Ag", "Ag", "Ag", "Ag", "Ag", "Ag", "Ag", "Ag", "Ag", "Ag", "Ag", "Ag", "Ag", "Ag", "Ag", "Ag", "Ag", "Ag"], "cell": [[5.806761, 0.0, 0.0], [2.90338, 5.028802, 0.0], [0.0, 0.0, 14.223601]], "positions": [[0.0, 0.0, 0.0], [1.45169, 2.514401, 0.0], [2.90338, 0.0, 0.0], [4.355071, 2.514401, 0.0], [1.45169, 0.838134, 2.3706], [2.90338, 3.352535, 2.3706], [4.355071, 0.838134, 2.3706], [5.806761, 3.352535, 2.3706], [2.90338, 1.676267, 4.7412], [4.355071, 4.190669, 4.7412], [5.806761, 1.676267, 4.7412], [7.258451, 4.190669, 4.7412], [4.355071, 2.514401, 7.111801], [2.90338, -0.0, 7.111801], [1.45169, 2.514401, 7.111801], [0.0, -0.0, 7.111801], [5.806761, 3.352535, 9.482401], [4.355071, 0.838134, 9.482401], [2.90338, 3.352535, 9.482401], [1.45169, 0.838134, 9.482401], [7.258451, 4.190669, 11.853001], [5.806761, 1.676267, 11.853001], [4.355071, 4.190669, 11.853001], [2.90338, 1.676267, 11.853001]]}, "relaxed_by_dft_angstrom": {"symbols": ["Ti", "Ag", "Ag", "Ag", "Ag", "Ag", "Ag", "Ag", "Ag", "Ag", "Ag", "Ag", "Ag", "Ag", "Ag", "Ag", "Ag", "Ag", "Ag", "Ag", "Ag", "Ag", "Ag", "Ag"], "cell": [[5.806761, 0.0, 0.0], [2.90338, 5.028802, 0.0], [0.0, 0.0, 14.223601]], "positions": [[0.0, 0.0, 0.0], [1.45169, 2.514401, 0.0], [2.903381, 0.0, 0.0], [4.355071, 2.514401, 0.0], [1.449559, 0.836903, 2.371953], [2.90338, 3.354996, 2.371953], [4.357202, 0.836903, 2.371953], [5.806761, 3.352535, 2.361541], [2.90338, 1.676268, 4.753614], [4.357117, 4.189487, 4.741486], [5.806761, 1.678631, 4.741486], [7.256404, 4.189487, 4.741486], [4.355071, 2.514401, 7.111801], [2.903381, 0.0, 7.111801], [1.45169, 2.514401, 7.111801], [0.0, 0.0, 7.111801], [5.806761, 3.352535, 9.469988], [4.353024, 0.839316, 9.482116], [2.90338, 3.350171, 9.482116], [1.453737, 0.839316, 9.482116], [7.260582, 4.191899, 11.851648], [5.806761, 1.673806, 11.851648], [4.352939, 4.191899, 11.851648], [2.90338, 1.676268, 11.862061]]}}, {"cell": "close-packed stack, one Ti in layer 1 from a fault", "dft_version": "0.2.0", "k_mesh": [11, 11, 4], "energy_eV": -177394.092355523, "stress_GPa": [[-0.1354, 0.0186, 0.0136], [0.0186, -0.1139, -0.0079], [0.0136, -0.0079, -0.2719]], "total_site_moment_bohr_magnetons": 1.76, "start_made_by": "the ideal lattice", "start_angstrom": {"symbols": ["Ti", "Ag", "Ag", "Ag", "Ag", "Ag", "Ag", "Ag", "Ag", "Ag", "Ag", "Ag", "Ag", "Ag", "Ag", "Ag", "Ag", "Ag", "Ag", "Ag", "Ag", "Ag", "Ag", "Ag"], "cell": [[5.806761, 0.0, 0.0], [2.90338, 5.028802, 0.0], [-1.45169, 0.838134, 14.223601]], "positions": [[0.0, 0.0, 0.0], [1.45169, 2.514401, 0.0], [2.90338, 0.0, 0.0], [4.355071, 2.514401, 0.0], [1.45169, 0.838134, 2.3706], [2.90338, 3.352535, 2.3706], [4.355071, 0.838134, 2.3706], [5.806761, 3.352535, 2.3706], [2.90338, 1.676267, 4.7412], [4.355071, 4.190669, 4.7412], [5.806761, 1.676267, 4.7412], [7.258451, 4.190669, 4.7412], [4.355071, 2.514401, 7.111801], [5.806761, 5.028802, 7.111801], [1.45169, 2.514401, 7.111801], [2.90338, 5.028802, 7.111801], [5.806761, 3.352535, 9.482401], [4.355071, 0.838134, 9.482401], [2.90338, 3.352535, 9.482401], [1.45169, 0.838134, 9.482401], [1.45169, 4.190669, 11.853001], [-0.0, 1.676267, 11.853001], [4.355071, 4.190669, 11.853001], [2.90338, 1.676267, 11.853001]]}, "relaxed_by_dft_angstrom": {"symbols": ["Ti", "Ag", "Ag", "Ag", "Ag", "Ag", "Ag", "Ag", "Ag", "Ag", "Ag", "Ag", "Ag", "Ag", "Ag", "Ag", "Ag", "Ag", "Ag", "Ag", "Ag", "Ag", "Ag", "Ag"], "cell": [[5.806761, 0.0, 0.0], [2.90338, 5.028802, 0.0], [-1.45169, 0.838134, 14.223601]], "positions": [[-0.001001, 0.000578, -0.002994], [1.464497, 2.507007, 0.003545], [2.902599, 0.015608, 0.004921], [4.341163, 2.507274, 0.004921], [1.445907, 0.836716, 2.379769], [2.901717, 3.358252, 2.379769], [4.354284, 0.838588, 2.381124], [5.805261, 3.3534, 2.350593], [2.90056, 1.677896, 4.760852], [4.358097, 4.188921, 4.746478], [5.806371, 1.681354, 4.74007], [7.253851, 4.188463, 4.74007], [4.357477, 2.513379, 7.111811], [5.808849, 5.027229, 7.111811], [1.449225, 2.515825, 7.110729], [2.901487, 5.029895, 7.107321], [5.805874, 3.353047, 9.47519], [4.356456, 0.837334, 9.47947], [2.905896, 3.351701, 9.470884], [1.45367, 0.836372, 9.470884], [1.454689, 4.190366, 11.845412], [0.001761, 1.673822, 11.845412], [4.356815, 4.189661, 11.871388], [2.909146, 1.672939, 11.846581]]}}, {"cell": "close-packed stack, one Ti in layer 2 from a fault", "dft_version": "0.2.0", "k_mesh": [11, 11, 4], "energy_eV": -177394.1479121896, "stress_GPa": [[-0.2651, 0.0013, -0.0324], [0.0013, -0.2636, 0.0187], [-0.0324, 0.0187, -0.1945]], "total_site_moment_bohr_magnetons": 1.8, "start_made_by": "the ideal lattice", "start_angstrom": {"symbols": ["Ag", "Ag", "Ag", "Ag", "Ti", "Ag", "Ag", "Ag", "Ag", "Ag", "Ag", "Ag", "Ag", "Ag", "Ag", "Ag", "Ag", "Ag", "Ag", "Ag", "Ag", "Ag", "Ag", "Ag"], "cell": [[5.806761, 0.0, 0.0], [2.90338, 5.028802, 0.0], [-1.45169, 0.838134, 14.223601]], "positions": [[0.0, 0.0, 0.0], [1.45169, 2.514401, 0.0], [2.90338, 0.0, 0.0], [4.355071, 2.514401, 0.0], [1.45169, 0.838134, 2.3706], [2.90338, 3.352535, 2.3706], [4.355071, 0.838134, 2.3706], [5.806761, 3.352535, 2.3706], [2.90338, 1.676267, 4.7412], [4.355071, 4.190669, 4.7412], [5.806761, 1.676267, 4.7412], [7.258451, 4.190669, 4.7412], [4.355071, 2.514401, 7.111801], [5.806761, 5.028802, 7.111801], [1.45169, 2.514401, 7.111801], [2.90338, 5.028802, 7.111801], [5.806761, 3.352535, 9.482401], [4.355071, 0.838134, 9.482401], [2.90338, 3.352535, 9.482401], [1.45169, 0.838134, 9.482401], [1.45169, 4.190669, 11.853001], [-0.0, 1.676267, 11.853001], [4.355071, 4.190669, 11.853001], [2.90338, 1.676267, 11.853001]]}, "relaxed_by_dft_angstrom": {"symbols": ["Ag", "Ag", "Ag", "Ag", "Ti", "Ag", "Ag", "Ag", "Ag", "Ag", "Ag", "Ag", "Ag", "Ag", "Ag", "Ag", "Ag", "Ag", "Ag", "Ag", "Ag", "Ag", "Ag", "Ag"], "cell": [[5.806761, 0.0, 0.0], [2.90338, 5.028802, 0.0], [-1.45169, 0.838134, 14.223601]], "positions": [[0.000357, 0.002023, 0.004757], [1.450116, 2.51308, 0.004757], [2.902018, 0.000787, 0.002526], [4.354873, 2.514515, 0.009024], [1.451786, 0.838078, 2.371364], [2.903284, 3.35259, 2.376329], [4.354727, 0.838428, 2.376168], [5.806334, 3.352686, 2.376168], [2.900837, 1.673644, 4.742687], [4.35607, 4.194183, 4.742687], [5.808379, 1.675333, 4.743313], [7.257405, 4.191272, 4.734301], [4.353764, 2.515156, 7.122309], [5.808789, 5.027631, 7.117126], [1.452544, 2.516751, 7.106619], [2.901772, 5.026888, 7.106619], [5.809132, 3.34933, 9.477351], [4.359032, 0.837683, 9.477351], [2.901569, 3.353581, 9.479245], [1.448628, 0.839902, 9.475426], [1.451736, 4.190642, 11.846883], [0.00083, 1.675788, 11.856039], [4.356067, 4.189832, 11.843483], [2.904603, 1.675823, 11.843483]]}}, {"cell": "close-packed stack, one Ti in layer 3 from a fault", "dft_version": "0.2.0", "k_mesh": [11, 11, 4], "energy_eV": -177394.14816285865, "stress_GPa": [[-0.2662, -0.0008, -0.0338], [-0.0008, -0.2671, 0.0195], [-0.0338, 0.0195, -0.1889]], "total_site_moment_bohr_magnetons": 1.8, "start_made_by": "the ideal lattice", "start_angstrom": {"symbols": ["Ag", "Ag", "Ag", "Ag", "Ag", "Ag", "Ag", "Ag", "Ti", "Ag", "Ag", "Ag", "Ag", "Ag", "Ag", "Ag", "Ag", "Ag", "Ag", "Ag", "Ag", "Ag", "Ag", "Ag"], "cell": [[5.806761, 0.0, 0.0], [2.90338, 5.028802, 0.0], [-1.45169, 0.838134, 14.223601]], "positions": [[0.0, 0.0, 0.0], [1.45169, 2.514401, 0.0], [2.90338, 0.0, 0.0], [4.355071, 2.514401, 0.0], [1.45169, 0.838134, 2.3706], [2.90338, 3.352535, 2.3706], [4.355071, 0.838134, 2.3706], [5.806761, 3.352535, 2.3706], [2.90338, 1.676267, 4.7412], [4.355071, 4.190669, 4.7412], [5.806761, 1.676267, 4.7412], [7.258451, 4.190669, 4.7412], [4.355071, 2.514401, 7.111801], [5.806761, 5.028802, 7.111801], [1.45169, 2.514401, 7.111801], [2.90338, 5.028802, 7.111801], [5.806761, 3.352535, 9.482401], [4.355071, 0.838134, 9.482401], [2.90338, 3.352535, 9.482401], [1.45169, 0.838134, 9.482401], [1.45169, 4.190669, 11.853001], [-0.0, 1.676267, 11.853001], [4.355071, 4.190669, 11.853001], [2.90338, 1.676267, 11.853001]]}, "relaxed_by_dft_angstrom": {"symbols": ["Ag", "Ag", "Ag", "Ag", "Ag", "Ag", "Ag", "Ag", "Ti", "Ag", "Ag", "Ag", "Ag", "Ag", "Ag", "Ag", "Ag", "Ag", "Ag", "Ag", "Ag", "Ag", "Ag", "Ag"], "cell": [[5.806761, 0.0, 0.0], [2.90338, 5.028802, 0.0], [-1.45169, 0.838134, 14.223601]], "positions": [[-0.000179, 0.000103, -0.00866], [1.449309, 2.515776, -0.00115], [2.90212, -0.001233, 0.006105], [4.355508, 2.51611, 0.006105], [1.453361, 0.840714, 2.375887], [2.901981, 3.349798, 2.375887], [4.352958, 0.839354, 2.374553], [5.807099, 3.352339, 2.384017], [2.903674, 1.676098, 4.742977], [4.355143, 4.190627, 4.742901], [5.806775, 1.676301, 4.742706], [7.258429, 4.19064, 4.742706], [4.353068, 2.511705, 7.110261], [5.808094, 5.031884, 7.110261], [1.453533, 2.513337, 7.11085], [2.90262, 5.029241, 7.101291], [5.80584, 3.353067, 9.48939], [4.357456, 0.836757, 9.48426], [2.904645, 3.354598, 9.473794], [1.450536, 0.836007, 9.473794], [1.4543, 4.187294, 11.84908], [0.004228, 1.675695, 11.84908], [4.353718, 4.19145, 11.85133], [2.900436, 1.677968, 11.848588]]}}], "run_times": ["r²SCAN equation of state in the DFT code (1 atoms): 14 s on 16 vCPUs (Intel Xeon).", "vibrations with the learned potential PET-OMat (108 atoms): 63 s on 16 vCPUs (Intel Xeon).", "search for sites, and vibrations, with the learned potential PET-OMat (108 atoms): 130 s on 16 vCPUs (AMD EPYC).", "r²SCAN relaxation, 3 runs (24 to 108 atoms): 33 to 119 s each on 16 vCPUs (AMD EPYC).", "r²SCAN relaxation, 5 runs (24 to 108 atoms): 87 to 1,033 s each on 60 vCPUs (AMD EPYC).", "search for states of lower symmetry with the learned potential PET-OMat (24 atoms): 24 s on 16 vCPUs (Intel Xeon)."]}